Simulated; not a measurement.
{"material": "amorphous Si₀.₉Be₀.₁O₁.₁₆N₀.₅ on GaN", "family": "amorphous insulators on GaN and silicon carbide", "design": {"channel": "GaN", "host": "Si", "guest": "Be", "share": 0.1, "nitrogen": 0.3}, "what": "one cell of amorphous Si₀.₉Be₀.₁O₁.₁₆N₀.₅", "formula": "Be5N24O55Si43", "method": "Quenched from the melt with the learned potential PET-MAD, which also gave the vibrations, and relaxed with its cell in r²SCAN (our DFT code). The gap with vibrations is from one snapshot, so its difference from the gap at rest is noisy. A gap is at Γ. It passes over one filled level for every 20 anions, and up to as many empty ones that are spread over fewer than ten atoms. The optical permittivity is from r²SCAN in VASP.", "check_against_measurements": {"summary": "Barriers for holes were compared with 18 photoemission values from three groups, mostly of simple oxides on GaN. A change of insulator within one group's values was 0.63 eV off, against 1.03 eV for predicting no change, but among the metal oxides alone it was hardly better than predicting no change. Barriers for electrons failed the same check (1.6 eV off, no better than no change), and oxynitrides, the interface's own dipole and the other properties are unchecked.", "properties": {"barrier for holes": {"bar": "missed, with an error in a change of 0.63 eV, where 0.5 was allowed and predicting no change gives 1.03", "least_change_taken_as_resolved": "0.65 eV"}}, "failed": {"barrier for electrons": "an error in a change of 1.63 eV, against a bar of 0.50 and 1.60 for predicting no change"}}, "known_limit": "Against 12 measured cases on GaN and SiC, ten of this method's conduction edges were within about 0.8 eV, as often high as low. MgO's was about 3 eV too low, and that of an oxide of Al and Ti 1.5 eV too high. So a change in the barrier for electrons between insulators was no better than predicting none.", "caveats": ["By our own rule, a cell is partly crystallised if its cations' strongest Bragg peak is over half a perfect crystal's. Glassy ones have 0.15 to 0.4 of it, and some lie between.", "The hybrid's gaps of these glasses can miss those of real films by about 2 eV either way. Silica's is 9.9 eV against a measured 8.9 (Afanas'ev and Stesmans, 2000), and MgO's barriers on GaN are 2.3 eV for holes and 0.1 for electrons, against a measured 1.2 and 2.8 (Supardan and colleagues, 2019)."], "quench_ps": 13.8, "partly_crystallised": false, "density_g_cm3": 2.281, "optical_permittivity_zz": 2.539, "gap_ev": {"r2scan": 4.087, "hse06": 5.017, "dielectric_dependent_pbe0": 7.06, "dielectric_dependent_pbe0_with_vibrations": 6.611}, "cations": {"Be": {"anions_around": 3.4, "median_bond_angstrom": 1.62}, "Si": {"anions_around": 4.0, "median_bond_angstrom": 1.655}}, "largest_force_left_ev_angstrom": 0.024, "structure_from_learned_potential": {"lattice_angstrom": [[12.21, 0.0, 0.0], [0.0, 12.21, 0.0], [0.0, 0.0, 12.21]], "sites_fractional": [["O", 0.6389, 0.8942, 0.2822], ["N", 0.1213, 0.6389, 0.361], ["Si", 0.7062, 0.9531, 0.3764], ["O", 0.7662, 0.198, 0.3573], ["Si", 0.7273, 0.5476, 0.5123], ["Si", 0.0059, 0.2083, 0.4372], ["O", 0.8213, 0.9966, 0.3353], ["Si", 0.3108, 0.2898, 0.7956], ["Si", 0.7892, 0.8952, 0.6127], ["O", 0.8739, 0.7268, 0.8382], ["O", 0.5637, 0.32, 0.6731], ["O", 0.2788, 0.5957, 0.7758], ["Si", 0.4109, 0.5629, 0.5473], ["Be", 0.4726, 0.398, 0.9392], ["O", 0.4809, 0.7557, 0.2881], ["Si", 0.7502, 0.0994, 0.0572], ["O", 0.0724, 0.415, 0.2073], ["O", 0.1214, 0.1561, 0.4586], ["N", 0.4776, 0.5898, 0.673], ["Si", 0.6439, 0.3034, 0.0034], ["N", 0.4807, 0.452, 0.4972], ["O", 0.6915, 0.7785, 0.9442], ["O", 0.4082, 0.0716, 0.3992], ["Si", 0.9471, 0.443, 0.1807], ["O", 0.2223, 0.1995, 0.0236], ["O", 0.7788, 0.7598, 0.1339], ["Be", 0.6304, 0.7871, 0.5106], ["N", 0.9411, 0.4491, 0.8522], ["N", 0.3915, 0.2385, 0.5387], ["O", 0.9298, 0.4128, 0.6201], ["O", 0.4278, 0.9518, 0.226], ["Si", 0.8459, 0.4595, 0.9507], ["Si", 0.8494, 0.1195, 0.2873], ["O", 0.0855, 0.0433, 0.6807], ["O", 0.6691, 0.4825, 0.3941], ["N", 0.7112, 0.5486, 0.199], ["Be", 0.1815, 0.1242, 0.3542], ["Si", 0.5046, 0.3251, 0.5542], ["O", 0.1925, 0.033, 0.8684], ["O", 0.0858, 0.4842, 0.4957], ["N", 0.8046, 0.5889, 0.9921], ["O", 0.0232, 0.1666, 0.9297], ["Si", 0.9988, 0.9457, 0.7131], ["O", 0.9527, 0.9844, 0.8356], ["Si", 0.7874, 0.4962, 0.3127], ["O", 0.5635, 0.6084, 0.0506], ["N", 0.8499, 0.5239, 0.442], ["O", 0.8834, 0.17, 0.7511], ["Si", 0.4342, 0.7825, 0.4106], ["O", 0.3512, 0.3369, 0.9248], ["Si", 0.3688, 0.2101, 0.402], ["O", 0.4189, 0.667, 0.4661], ["Si", 0.8073, 0.6288, 0.1287], ["O", 0.2782, 0.478, 0.3495], ["Si", 0.5525, 0.6243, 0.9185], ["Si", 0.8594, 0.1232, 0.6283], ["O", 0.3098, 0.3977, 0.7187], ["O", 0.6234, 0.0539, 0.4162], ["O", 0.6982, 0.4904, 0.6309], ["O", 0.4691, 0.515, 0.883], ["O", 0.5595, 0.3093, 0.8899], ["N", 0.1492, 0.4101, 0.9945], ["N", 0.1937, 0.2181, 0.7965], ["Si", 0.1941, 0.0829, 0.7405], ["Si", 0.9774, 0.4845, 0.723], ["N", 0.6575, 0.6184, 0.8167], ["N", 0.1401, 0.6085, 0.1247], ["Si", 0.0722, 0.6246, 0.2395], ["Si", 0.6805, 0.1803, 0.456], ["O", 0.5666, 0.8317, 0.1002], ["N", 0.2928, 0.402, 0.1421], ["N", 0.5955, 0.289, 0.4507], ["Si", 0.5457, 0.4103, 0.3774], ["Si", 0.6218, 0.5968, 0.6751], ["O", 0.7316, 0.8727, 0.4841], ["Si", 0.7653, 0.6799, 0.8898], ["Si", 0.5246, 0.861, 0.2202], ["Si", 0.5824, 0.5125, 0.1468], ["N", 0.9232, 0.5856, 0.2082], ["O", 0.2899, 0.0607, 0.6522], ["O", 0.1103, 0.4749, 0.7205], ["N", 0.4133, 0.2015, 0.7613], ["O", 0.971, 0.1516, 0.3199], ["O", 0.4301, 0.3159, 0.331], ["O", 0.2178, 0.0166, 0.2981], ["Si", 0.695, 0.8396, 0.0628], ["Si", 0.2317, 0.5044, 0.6864], ["O", 0.5616, 0.4041, 0.0576], ["Si", 0.1646, 0.4763, 0.1183], ["Si", 0.2557, 0.3294, 0.0258], ["O", 0.8185, 0.1159, 0.9456], ["N", 0.8895, 0.9858, 0.6254], ["O", 0.7471, 0.3725, 0.9547], ["Si", 0.3989, 0.1335, 0.6365], ["O", 0.457, 0.7052, 0.8686], ["N", 0.0366, 0.818, 0.7061], ["N", 0.2706, 0.5477, 0.5581], ["O", 0.8243, 0.7743, 0.6442], ["N", 0.6475, 0.1873, 0.0644], ["O", 0.8356, 0.1206, 0.1584], ["O", 0.8488, 0.3908, 0.2539], ["O", 0.68, 0.9383, 0.6789], ["N", 0.4976, 0.4782, 0.255], ["Si", 0.5453, 0.2386, 0.7774], ["Be", 0.5087, 0.0089, 0.4797], ["Be", 0.0313, 0.4145, 0.9448], ["N", 0.7242, 0.1367, 0.5836], ["Si", 0.407, 0.6056, 0.7923], ["N", 0.5082, 0.0568, 0.6035], ["O", 0.7273, 0.9657, 0.0626], ["O", 0.6241, 0.1326, 0.7784], ["O", 0.5257, 0.8573, 0.4775], ["N", 0.6551, 0.6642, 0.5502], ["O", 0.9314, 0.4152, 0.0498], ["O", 0.3328, 0.8659, 0.3992], ["Si", 0.6313, 0.0627, 0.6634], ["Si", 0.9198, 0.1084, 0.8648], ["O", 0.977, 0.3366, 0.4167], ["O", 0.2633, 0.2163, 0.3297], ["Si", 0.1883, 0.5441, 0.4346], ["Si", 0.3615, 0.4203, 0.2625], ["Si", 0.1546, 0.1527, 0.9183], ["Si", 0.9337, 0.7348, 0.7169], ["Si", 0.9607, 0.4423, 0.4934], ["Si", 0.3361, 0.976, 0.3227], ["O", 0.9464, 0.607, 0.6839], ["O", 0.9263, 0.1867, 0.5388]]}, "structure_after_r2scan": {"lattice_angstrom": [[12.334, 0.453, -0.211], [0.453, 12.17, 0.119], [-0.211, 0.119, 11.996]], "sites_fractional": [["O", 0.6362, 0.9009, 0.2769], ["N", 0.1059, 0.645, 0.3622], ["Si", 0.7024, 0.959, 0.3711], ["O", 0.7615, 0.1977, 0.3541], ["Si", 0.7332, 0.5499, 0.5211], ["Si", 0.0054, 0.1979, 0.4477], ["O", 0.8181, 0.9941, 0.3369], ["Si", 0.3109, 0.2876, 0.7941], ["Si", 0.7996, 0.8968, 0.6087], ["O", 0.8635, 0.7171, 0.8281], ["O", 0.5579, 0.3175, 0.6704], ["O", 0.2752, 0.5995, 0.7735], ["Si", 0.4034, 0.5719, 0.5434], ["Be", 0.4675, 0.4001, 0.9362], ["O", 0.4894, 0.7624, 0.2807], ["Si", 0.7606, 0.0981, 0.0566], ["O", 0.0751, 0.4081, 0.2112], ["O", 0.1175, 0.1318, 0.4743], ["N", 0.4727, 0.5976, 0.6691], ["Si", 0.6476, 0.3085, 0.0009], ["N", 0.4735, 0.4576, 0.4942], ["O", 0.6959, 0.7925, 0.937], ["O", 0.3993, 0.0745, 0.3952], ["Si", 0.9475, 0.433, 0.1866], ["O", 0.2363, 0.1987, 0.0248], ["O", 0.7693, 0.7563, 0.138], ["Be", 0.6327, 0.7952, 0.5126], ["N", 0.9373, 0.4435, 0.8532], ["N", 0.3908, 0.2406, 0.5359], ["O", 0.9489, 0.4008, 0.6256], ["O", 0.4229, 0.9621, 0.2152], ["Si", 0.8418, 0.4573, 0.9494], ["Si", 0.8497, 0.1156, 0.2914], ["O", 0.101, 0.0224, 0.6857], ["O", 0.6725, 0.4916, 0.4016], ["N", 0.7067, 0.5451, 0.201], ["Be", 0.1733, 0.1248, 0.3619], ["Si", 0.4968, 0.3257, 0.5484], ["O", 0.2114, 0.0315, 0.873], ["O", 0.0934, 0.478, 0.4953], ["N", 0.7989, 0.588, 0.9922], ["O", 0.0356, 0.1648, 0.9314], ["Si", 0.0113, 0.9343, 0.7208], ["O", 0.9727, 0.9804, 0.8437], ["Si", 0.7936, 0.496, 0.3157], ["O", 0.5568, 0.6136, 0.0522], ["N", 0.8529, 0.5179, 0.4496], ["O", 0.8881, 0.1672, 0.7535], ["Si", 0.4368, 0.788, 0.4019], ["O", 0.3505, 0.3389, 0.9241], ["Si", 0.3534, 0.2148, 0.3996], ["O", 0.4148, 0.6735, 0.4573], ["Si", 0.7967, 0.6242, 0.13], ["O", 0.2774, 0.4851, 0.3469], ["Si", 0.5449, 0.6252, 0.9176], ["Si", 0.8592, 0.1201, 0.6309], ["O", 0.3113, 0.3965, 0.7143], ["O", 0.6174, 0.0629, 0.4088], ["O", 0.6977, 0.4898, 0.6375], ["O", 0.467, 0.5183, 0.8806], ["O", 0.5584, 0.3126, 0.8877], ["N", 0.1435, 0.4061, 0.9945], ["N", 0.1978, 0.2167, 0.7937], ["Si", 0.2028, 0.0777, 0.7403], ["Si", 0.9844, 0.478, 0.7278], ["N", 0.6484, 0.6245, 0.8189], ["N", 0.1172, 0.6052, 0.1237], ["Si", 0.0549, 0.6219, 0.2406], ["Si", 0.6773, 0.1813, 0.4518], ["O", 0.5656, 0.8471, 0.089], ["N", 0.2918, 0.4072, 0.1399], ["N", 0.5929, 0.2964, 0.4477], ["Si", 0.5566, 0.4273, 0.3862], ["Si", 0.6162, 0.6004, 0.6754], ["O", 0.7275, 0.879, 0.4834], ["Si", 0.7583, 0.6834, 0.8864], ["Si", 0.5241, 0.8699, 0.2114], ["Si", 0.5793, 0.5123, 0.149], ["N", 0.912, 0.5758, 0.216], ["O", 0.2981, 0.0631, 0.6518], ["O", 0.1167, 0.4764, 0.7311], ["N", 0.418, 0.1986, 0.764], ["O", 0.9682, 0.1441, 0.3294], ["O", 0.4131, 0.3011, 0.319], ["O", 0.2136, 0.0333, 0.2831], ["Si", 0.6939, 0.8468, 0.0586], ["Si", 0.2301, 0.5083, 0.6856], ["O", 0.5624, 0.4076, 0.0579], ["Si", 0.1562, 0.4736, 0.1186], ["Si", 0.2586, 0.3301, 0.0261], ["O", 0.833, 0.1116, 0.9489], ["N", 0.8982, 0.9821, 0.629], ["O", 0.7441, 0.3767, 0.9501], ["Si", 0.403, 0.1335, 0.6372], ["O", 0.446, 0.7106, 0.8654], ["N", 0.04, 0.8016, 0.7206], ["N", 0.2663, 0.5574, 0.5565], ["O", 0.8398, 0.7718, 0.6251], ["N", 0.657, 0.1904, 0.062], ["O", 0.8461, 0.1147, 0.1601], ["O", 0.8532, 0.384, 0.2603], ["O", 0.6951, 0.9354, 0.6839], ["N", 0.4972, 0.4742, 0.2576], ["Si", 0.5461, 0.2369, 0.7779], ["Be", 0.5061, 0.0128, 0.475], ["Be", 0.0247, 0.4033, 0.9511], ["N", 0.7237, 0.1313, 0.5822], ["Si", 0.4007, 0.6134, 0.7873], ["N", 0.5135, 0.0543, 0.6032], ["O", 0.7331, 0.9678, 0.0637], ["O", 0.6302, 0.1291, 0.7808], ["O", 0.5234, 0.8621, 0.4725], ["N", 0.6565, 0.6695, 0.5548], ["O", 0.9284, 0.4062, 0.0537], ["O", 0.3311, 0.8719, 0.3846], ["Si", 0.6366, 0.0597, 0.6646], ["Si", 0.9333, 0.1053, 0.8702], ["O", 0.9907, 0.3293, 0.422], ["O", 0.235, 0.228, 0.3493], ["Si", 0.1838, 0.5472, 0.4322], ["Si", 0.3614, 0.4192, 0.2639], ["Si", 0.1671, 0.1521, 0.9199], ["Si", 0.937, 0.7261, 0.7159], ["Si", 0.9727, 0.4358, 0.4979], ["Si", 0.332, 0.9856, 0.311], ["O", 0.9471, 0.5989, 0.6784], ["O", 0.9173, 0.1885, 0.5409]]}, "run_times": ["r²SCAN and HSE06 on the channel's crystal in our DFT code (4 atoms): 11 s on 16 vCPUs (Intel Xeon).", "melt, quench and vibrations of the glass with PET-MAD, 6 runs (127 atoms): 2,268 to 2,309 s each on 4 vCPUs (AMD EPYC).", "r²SCAN relaxation of the glass in our DFT code, 6 runs (127 atoms): 237 to 465 s each on 16 vCPUs (Intel Xeon).", "levels of the glass in our DFT code, once with HSE06 and twice with dielectric-dependent PBE0, 6 runs (127 atoms): 302 to 449 s each on 16 vCPUs (Intel Xeon).", "melt and quench of the insulator on the channel with PET-MAD, 10 runs (306 atoms): 873 to 1,960 s each on 16 vCPUs (AMD EPYC, Intel Xeon).", "r²SCAN relaxation of the stack in our DFT code, 10 runs (396 atoms): 443 to 1,094 s each on 16 vCPUs (Intel Xeon)."]}